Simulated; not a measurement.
{"formula": "GdVO4", "space_group": "P4/nbm", "property": "Mössbauer parameters", "of": {"nucleus": "155Gd"}, "method": {"name": "r²SCAN", "program": "dft", "known_error": "In our tests its isomer shifts missed 17 measured ones by 0.02 mm/s on average, of a range of 0.7."}, "notes": ["The parameters are for atoms at rest. Velocities are for the γ ray of 86.5 keV. The coupling is eQVzz, for the ground level's tabulated quadrupole moment Q of +1270 mb (Stone, IAEA, INDC(NDS)-0833, 2021).", "The isomer shift is against a source in SmPd₃, from the density at the nucleus by a straight line that is fitted to the measured shifts of 17 sites. Thirteen of those sites are in closely related silicides, and none is in an oxide. In our tests on three metals, Vzz was 0.4 to 1.6 times the measured one.", "Spin–orbit coupling is left out, which can move the gradients at and beside Gd. In our tests it moved some heavy elements' by next to nothing, and Bi's in Bi₂Se₃ by over half.", "The gradients are those of the magnetic state, whose order, uneven filling of the orbitals or slight distortion can give a site a gradient or an asymmetry that the structure's symmetry forbids.", "The remaining notes are on the crystal's structure and ground state.", "The gap in r²SCAN is typically 20 to 30% too narrow, by our tests.", "r²SCAN can choose the wrong magnetic order, or give one to a crystal that really has none."], "structure": {"origin_choice": 2, "cell": {"a": 5.521, "c": 4.753}, "sites": [["Gd", "2a", 0.25, 0.25, 0], ["V", "2d", 0.75, 0.25, 0.5], ["O", "8m", 0.0815, 0.9185, 0.2641]], "relaxed_in": "r²SCAN", "starting_structure": "a calculated one from the Open Quantum Materials Database"}, "values": {"sites": {"Gd": {"isomer_shift_mm_per_s": 0.58, "quadrupole_coupling_mm_per_s": 5.41, "Vzz_1e21_V_per_m2": 12.3, "asymmetry": 0, "Vzz_axis": "along c"}}}, "ground_state": {"method": "r²SCAN", "program": "dft", "energy_above_hull_meV_per_atom": 75, "magnetic_order": "antiferromagnetic"}, "notes_on_the_results": {"notes": ["No hyperfine field is given, since in our tests at Eu and Gd its contact part was 3 to 8 times the whole measured field.", "The remaining notes are on the crystal's structure and ground state.", "The crystal's relaxation began in space group P2/c with 12 atoms in the primitive cell, and ended within 0.03 Å of the higher symmetry of space group P4/nbm.", "The crystal lies 75 meV per atom above another structure of this formula, a measured one (COD 1527824) in space group I4_1/amd."]}, "run_times": {"this_property": ["r²SCAN single point with electric field gradients (12 atoms, 250 k-points, spin-polarised): 39 s on 16 vCPUs (AMD EPYC)."]}}